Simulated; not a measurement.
{"formula": "Mg2AgGaAl", "space_group": "P2_1/m", "property": "Bader charges", "method": {"name": "r²SCAN, with Bader's analysis of the density", "program": "our DFT code", "known_error": "In our tests on over 100 crystals, our DFT code's and VASP's mean charges of an element differed by 0.01 e in the median, and by about 0.3 e at most, in perchlorates, where our DFT code's match a calculation with all the electrons."}, "notes": ["A Bader charge is not an oxidation state: in a salt it's usually smaller, and in an alloy it also counts how the atoms share the space.", "Our own script averages the atoms' charges, and gives any maximum of the density on a bond between two like atoms of a non-metal or metalloid to those atoms.", "Electrons between the atoms, as in an electride, count as an atom's unless the density has a maximum there."], "values": {"mean_charges_e": {"Mg": 1.53, "Ag": -1.57, "Ga": -2.2, "Al": 0.7}, "mean_basin_volumes_Å3": {"Mg": 7.1, "Ag": 29.7, "Ga": 35.0, "Al": 15.6}}, "structure": {"cell": {"a": 6.508, "b": 4.221, "c": 7.369, "beta": 110.86}, "sites": [["Mg", "2e", 0.0302, 0.25, 0.1902], ["Mg", "2e", 0.6294, 0.25, 0.4149], ["Ag", "2e", 0.0991, 0.25, 0.6174], ["Ga", "2e", 0.6433, 0.25, 0.8028], ["Al", "2e", 0.3418, 0.25, 0.9779]], "relaxed_in": "r²SCAN", "starting_structure": "a calculated one from the Alexandria database"}, "ground_state": {"method": "r²SCAN", "program": "our DFT code", "energy_above_hull_meV_per_atom": 45, "magnetic_order": "none"}, "run_times": {"this_property": ["Our DFT code, r²SCAN single point with Bader charges (10 atoms, 480 k-points): 22 s on 16 vCPUs (Intel Xeon)."]}}